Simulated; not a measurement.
{"formula": "Y4Zn5Si6", "space_group": "Cmc2_1", "property": "relaxed structure and formation energy", "method": {"name": "r²SCAN", "program": "dft", "known_error": "On alloys and other crystals with few anions or none in our tests, it missed measured formation enthalpies by 0.05 eV per atom and volumes by 1.5% on average. Its competing phases and elements may have used any of our builds. Put on one zero, their energies agreed within 0.13 meV per atom in nine of ten, but about one magnetic run in fifty ended in another state."}, "notes": ["A learned potential took the relaxation's first steps, and DFT finished it. No distortion of lower symmetry was looked for, except any that an order of spins or orbitals brings, so the crystal may be unstable against one.", "The hull is built from a list of measured and predicted phases of these elements, in the same method. Most of those were relaxed by a learned potential and then loosely by DFT, which in a few left the potential's cell as it was.", "In our tests the cohesive energies of 22 transition metals missed by 0.4 eV per atom on average, and a compound carries its elements' errors in proportion.", "The states at the Fermi level are averaged over about 0.1 eV.", "A label such as Y1 counts that element's sites, in the structure's order.", "The formation energy is relative to hcp Y (ferromagnetic in r²SCAN, unlike the real metal; the moments lower that metal by about 40 meV per Y atom), hcp Zn and diamond Si.", "Our list of phases has no other structure of this formula, so none was compared."], "structure": {"cell": {"a": 4.161, "b": 18.22, "c": 15.143}, "sites": [["Y", "4a", 0, 0.0177, 0], ["Y", "4a", 0, 0.032, 0.2617], ["Y", "4a", 0, 0.1691, 0.8046], ["Y", "4a", 0, 0.1762, 0.445], ["Zn", "4a", 0, 0.1499, 0.1267], ["Zn", "4a", 0, 0.2997, 0.1248], ["Zn", "4a", 0, 0.3448, 0.7732], ["Zn", "4a", 0, 0.3508, 0.4783], ["Zn", "4a", 0, 0.4346, 0.183], ["Si", "4a", 0, 0.1142, 0.6196], ["Si", "4a", 0, 0.2197, 0.9901], ["Si", "4a", 0, 0.2244, 0.2619], ["Si", "4a", 0, 0.4319, 0.6292], ["Si", "4a", 0, 0.4334, 0.9008], ["Si", "4a", 0, 0.4424, 0.3544]], "relaxed_in": "r²SCAN", "before_relaxation": {"source": "a calculated one from the Alexandria database", "space_group": "Cmc2_1", "cell": {"a": 4.182, "b": 18.315, "c": 15.158}, "sites": [["Y", "4a", 0, 0.0182, 0], ["Y", "4a", 0, 0.0327, 0.2622], ["Y", "4a", 0, 0.1679, 0.8042], ["Y", "4a", 0, 0.176, 0.4445], ["Zn", "4a", 0, 0.1507, 0.1264], ["Zn", "4a", 0, 0.3004, 0.1238], ["Zn", "4a", 0, 0.344, 0.7746], ["Zn", "4a", 0, 0.3506, 0.4778], ["Zn", "4a", 0, 0.4354, 0.1835], ["Si", "4a", 0, 0.1131, 0.6185], ["Si", "4a", 0, 0.2206, 0.9881], ["Si", "4a", 0, 0.2259, 0.2626], ["Si", "4a", 0, 0.4316, 0.6294], ["Si", "4a", 0, 0.4332, 0.9033], ["Si", "4a", 0, 0.4432, 0.3543]]}}, "values": {"formation_energy_eV_per_atom": -0.554, "energy_above_hull_meV_per_atom": 41, "cohesive_energy_eV_per_atom": 4.01, "band_gap_eV": 0.0, "states_at_fermi_level_per_eV_per_atom": 0.09, "unenhanced_sommerfeld_coefficient_mJ_per_K2_per_mol_of_atoms": 0.2, "density_g_per_cm3": 4.92, "volume_Å3_per_atom": 19.13, "magnetic_order": "none", "dimensions_of_bonding": 3, "is_polar": true, "nearest_neighbours_Å": {"Si–Si": 2.37, "Zn–Si": 2.43, "Y–Si": 2.87}, "neighbours": {"Y1": "7 Si at 2.99 to 3.12 Å, 3 Zn (1 at 3.08 and 2 at 3.19 Å) and 2 Y at 3.63 and 3.72 Å [1 more Si at 3.68 Å]", "Y2": "8 Si (6 at 2.96 to 3.03 and 2 at 3.43 to 3.51 Å) and 5 Zn (1 at 2.97, 2 at 2.98 and 2 at 3.07 Å)", "Y3": "6 Si at 2.92 to 3.00 Å and 7 Zn at 3.24 to 3.47 Å", "Y4": "6 Si at 2.87 to 2.96 Å, 5 Zn (1 at 3.22, 2 at 3.35 and 2 at 3.45 Å) and 1 Y at 3.63 Å", "Zn1": "4 Si (1 at 2.43, 1 at 2.46 and 2 at 2.56 Å), 5 Zn (1 at 2.73, 2 at 3.04 and 2 at 3.06 Å) and 2 Y at 2.97 and 3.08 Å", "Zn2": "4 Si (1 at 2.49, 1 at 2.51 and 2 at 2.61 Å), 2 Zn at 2.61 and 2.73 Å and 4 Y (2 at 3.45 and 2 at 3.47 Å)", "Zn3 and Zn4": "4 Si at 2.44 to 2.72 Å, 2 Zn at 3.04 to 3.06 Å and 5 Y at 3.07 to 3.37 Å", "Zn5": "4 Si (2 at 2.46, 1 at 2.56 and 1 at 2.60 Å), 1 Zn at 2.61 Å and 4 Y (2 at 2.98 and 2 at 3.36 Å)", "Si1": "4 Zn (2 at 2.46 and 2 at 2.61 Å) and 4 Y (3 at 2.87 to 3.01 and 1 at 3.43 Å)", "Si2 and Si3": "4 Zn at 2.43 to 2.51 Å and 3 Y at 2.90 to 2.96 Å", "Si4": "5 Zn (3 at 2.56, 1 at 2.70 and 1 at 2.72 Å) and 4 Y (2 at 2.96 and 2 at 3.00 Å)", "Si5": "1 Si at 2.37 Å, 1 Zn at 2.52 Å (Si–Si–Zn 113°) and 6 Y (2 at 2.96, 2 at 2.99 and 2 at 3.03 Å)", "Si6": "1 Si at 2.37 Å, 2 Zn at 2.51 and 2.60 Å and 6 Y (2 at 2.99, 2 at 3.00 and 2 at 3.12 Å)"}, "lowest_mixture_of_other_formulas": [{"formula": "Y3Zn2Si4", "space_group": "C2/m", "share_of_atoms": 0.6, "formation_energy_eV_per_atom": -0.728, "structure_is_from": "Alexandria"}, {"formula": "YZn3Si", "space_group": "I4mm", "share_of_atoms": 0.333, "formation_energy_eV_per_atom": -0.474, "structure_is_by_analogy": true}, {"formula": "Si", "share_of_atoms": 0.067}], "energy_above_that_mixture_meV_per_atom": 41}, "notes_on_the_results": {"notes": ["No lower state came from starting with parallel spins.", "It has no gap, as the valence and conduction bands overlap, by at least 0.23 eV."]}, "run_times": {"relaxation_and_ground_state": ["The learned potential PET-MAD, first guess at the structure, which DFT may not use (30 atoms): 18 s on 4 vCPUs (AMD EPYC).", "r²SCAN single point (30 atoms, 20 k-points, spin-polarised): 43 s on 4 vCPUs (Intel Xeon).", "r²SCAN single point, 4 runs (30 atoms): from 9 s (80 k-points, light settings) to 41 s (80 k-points, spin-polarised, light settings) on 16 vCPUs, summing to 1.8 min.", "r²SCAN relaxation, 2 runs (30 atoms, 5 steps): 25 s (40 k-points) and 64 s (80 k-points) on 16 vCPUs.", "r²SCAN single point with band energies, 3 runs (30 atoms, 96 k-points): from 29 s (bands at 45 k-points) to 52 s (bands at 98 k-points) on 16 vCPUs, summing to 2.0 min.", "Together these used 89 vCPU-minutes."]}}